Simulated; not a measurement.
{"formula": "La2RhPtGe4", "space_group": "Amm2", "property": "relaxed structure and formation energy", "method": {"name": "r²SCAN", "program": "dft", "known_error": "On alloys and other crystals with few anions or none in our tests, it missed measured formation enthalpies by 0.05 eV per atom and volumes by 1.5% on average. Its competing phases and elements may have used any of our builds. Put on one zero, their energies agreed within 0.13 meV per atom in nine of ten, but about one magnetic run in fifty ended in another state."}, "notes": ["A learned potential took the relaxation's first steps, and DFT finished it. No distortion of lower symmetry was looked for, except any that an order of spins or orbitals brings, so the crystal may be unstable against one.", "The values with spin–orbit coupling rest on a further run, with no atom moved. All the others leave it out.", "The hull is built from a list of measured and predicted phases of these elements, in the same method. Most of those were relaxed by a learned potential and then loosely by DFT, which in a few left the potential's cell as it was.", "In our tests the cohesive energies of 22 transition metals missed by 0.4 eV per atom on average, and a compound carries its elements' errors in proportion.", "The states at the Fermi level are averaged over about 0.1 eV.", "A label such as La1 counts that element's sites, in the structure's order.", "The formation energy is relative to double hcp La, fcc Rh, fcc Pt and diamond Ge.", "Our list of phases has no other structure of this formula, so none was compared."], "values": {"formation_energy_eV_per_atom": -0.975, "energy_above_hull_meV_per_atom": 0, "cohesive_energy_eV_per_atom": 5.29, "band_gap_eV": 0.0, "states_at_fermi_level_per_eV_per_atom": 0.43, "unenhanced_sommerfeld_coefficient_mJ_per_K2_per_mol_of_atoms": 1.02, "density_g_per_cm3": 8.6, "volume_Å3_per_atom": 20.92, "magnetic_order": "none", "formation_energy_with_spin_orbit_eV_per_atom": -0.971, "band_gap_with_spin_orbit_eV": 0.0, "states_at_fermi_level_with_spin_orbit_per_eV_per_atom": 0.43, "dimensions_of_bonding": 3, "is_polar": true, "nearest_neighbours_Å": {"Rh–Ge": 2.43, "Pt–Ge": 2.46, "La–Ge": 3.26}, "neighbours": {"La1": "10 Ge at 3.30 to 3.39 Å and 4 Pt at 3.34 Å", "La2": "10 Ge (2 at 3.26, 2 at 3.27 and 6 at 3.33 Å) and 4 Rh at 3.36 Å", "Rh": "5 Ge (1 at 2.43, 2 at 2.48 and 2 at 2.49 Å) and 4 La at 3.36 Å", "Pt": "5 Ge (1 at 2.46, 2 at 2.53 and 2 at 2.54 Å) and 4 La at 3.34 Å", "Ge1 and Ge4": "2 Rh at 2.48 to 2.49 Å, 2 Pt at 2.53 to 2.54 Å, 4 Ge at 3.11 Å and 4 La at 3.26 to 3.31 Å", "Ge2": "1 Rh at 2.43 Å, 2 Ge at 2.57 Å and 6 La (4 at 3.33 and 2 at 3.39 Å)", "Ge3": "1 Pt at 2.46 Å, 2 Ge at 2.57 Å and 6 La (2 at 3.33 and 4 at 3.36 Å)"}, "shortest_distances_of_other_pairs_Å": {"Rh–Pt": 3.94}, "lowest_mixture_of_other_formulas": [{"formula": "LaPtGe2", "space_group": "Cmcm", "share_of_atoms": 0.5, "formation_energy_eV_per_atom": -1.011, "structure_is_by_analogy": true}, {"formula": "LaRhGe2", "space_group": "Cmcm", "share_of_atoms": 0.5, "formation_energy_eV_per_atom": -0.931, "structure_is_from": "the Materials Project"}], "energy_above_that_mixture_meV_per_atom": -4}, "structure": {"cell": {"a": 4.406, "b": 4.402, "c": 17.255}, "sites": [["La", "2a", 0, 0, 0], ["La", "2b", 0.5, 0, 0.2174], ["Rh", "2a", 0, 0, 0.7905], ["Pt", "2b", 0.5, 0, 0.43], ["Ge", "2a", 0, 0, 0.3576], ["Ge", "2a", 0, 0, 0.6497], ["Ge", "2b", 0.5, 0, 0.5726], ["Ge", "2b", 0.5, 0, 0.8565]], "relaxed_in": "r²SCAN", "before_relaxation": {"source": "a calculated one from the Open Quantum Materials Database", "space_group": "Amm2", "cell": {"a": 4.443, "b": 4.398, "c": 17.352}, "sites": [["La", "2a", 0, 0, 0], ["La", "2b", 0.5, 0, 0.2165], ["Rh", "2a", 0, 0, 0.7892], ["Pt", "2b", 0.5, 0, 0.4303], ["Ge", "2a", 0, 0, 0.3573], ["Ge", "2a", 0, 0, 0.6486], ["Ge", "2b", 0.5, 0, 0.5728], ["Ge", "2b", 0.5, 0, 0.8555]]}}, "notes_on_the_results": {"notes": ["The relaxed crystal is itself among the listed phases, one from OQMD.", "No lower state came from starting with parallel spins."]}, "run_times": {"relaxation_and_ground_state": ["The learned potential PET-MAD, first guess at the structure, which DFT may not use (8 atoms): 16 s on 4 vCPUs (AMD EPYC).", "r²SCAN single point, 5 runs (8 atoms): from 19 s (216 k-points, light settings) to 41 s (540 k-points) on 4 vCPUs (AMD EPYC), summing to 2.4 min.", "r²SCAN relaxation, 2 runs (8 atoms): 15 s (280 k-points, 6 steps) and 20 s (540 k-points, 4 steps) on 16 vCPUs (AMD EPYC).", "r²SCAN single point with band energies (8 atoms, 270 k-points, bands at 238 k-points): 13 s on 16 vCPUs (AMD EPYC).", "r²SCAN single point with density of states (8 atoms, 189 k-points, 1,512-point k-mesh for the density of states): 12 s on 16 vCPUs (AMD EPYC).", "r²SCAN+SOC single point with density of states (8 atoms, 189 k-points, 1,512-point k-mesh for the density of states): 48 s on 16 vCPUs (AMD EPYC).", "Together these used 40 vCPU-minutes."]}}